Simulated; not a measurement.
{"formula": "C19H38O7", "space_group": "P1", "property": "relaxed structure and formation energy", "method": {"name": "r²SCAN+rVV10", "program": "dft", "known_error": "On molecular and organic crystals with hydrogen in our tests, none with a Hubbard U, it put 14 formation energies 0.1 eV per atom below their measured enthalpies, and made volumes 5% too small, on average. Its competing phases and elements may have used any of our builds. Put on one zero, their energies agreed within 0.13 meV per atom in nine of ten, but about one magnetic run in fifty ended in another state."}, "notes": ["The hull is built from a list of measured and predicted phases of these elements, in the same method. Most of those were relaxed by a learned potential and then loosely by DFT, which in a few left the potential's cell as it was.", "The formation energy leaves out zero-point energy, which matters with so much hydrogen.", "The cohesive energy is relative to free atoms, and not to free molecules.", "An organic compound can lie far above the hull and still keep, since its bonds change only over high barriers.", "The groups are judged by their atoms' distances, and leave out bonds to metals.", "A label such as C1 counts that element's sites, in the structure's order.", "The formation energy is relative to graphite, H₂ molecules and O₂ molecules.", "Our list of phases has no other structure of this formula, so none was compared.", "In a crystal of molecules, the gap in r²SCAN+rVV10 was typically 35 to 45% narrower than by G₀W₀ in our tests."], "structure": {"cell": {"a": 5.649, "b": 7.119, "c": 12.615, "alpha": 74.35, "beta": 82.54, "gamma": 69.3}, "sites": [["C", "1a", 0, 0, 0], ["C", "1a", 0.0045, 0.9961, 0.7662], ["C", "1a", 0.0505, 0.7882, 0.6156], ["C", "1a", 0.0966, 0.3104, 0.8691], ["C", "1a", 0.0941, 0.0331, 0.0998], ["C", "1a", 0.1019, 0.7981, 0.8558], ["C", "1a", 0.2032, 0.8293, 0.9528], ["C", "1a", 0.5781, 0.3105, 0.6311], ["C", "1a", 0.6844, 0.3586, 0.7228], ["C", "1a", 0.6803, 0.3539, 0.9697], ["C", "1a", 0.6804, 0.0414, 0.5139], ["C", "1a", 0.7646, 0.3865, 0.0719], ["C", "1a", 0.7794, 0.1452, 0.5822], ["C", "1a", 0.7986, 0.1646, 0.8144], ["C", "1a", 0.8816, 0.1824, 0.1538], ["C", "1a", 0.89, 0.9538, 0.6762], ["C", "1a", 0.8957, 0.2072, 0.9124], ["C", "1a", 0.8915, 0.8325, 0.5152], ["C", "1a", 0.9779, 0.2328, 0.5137], ["H", "1a", 0.0059, 0.4634, 0.8172], ["H", "1a", 0.0798, 0.2804, 0.5635], ["H", "1a", 0.0867, 0.6311, 0.6662], ["H", "1a", 0.1177, 0.1221, 0.4722], ["H", "1a", 0.1638, 0.0501, 0.7305], ["H", "1a", 0.1646, 0.8828, 0.1588], ["H", "1a", 0.1836, 0.3335, 0.9344], ["H", "1a", 0.2357, 0.8057, 0.5894], ["H", "1a", 0.2481, 0.2217, 0.8218], ["H", "1a", 0.1685, 0.5822, 0.3174], ["H", "1a", 0.2531, 0.0918, 0.0763], ["H", "1a", 0.2516, 0.6809, 0.8221], ["H", "1a", 0.2409, 0.6862, 0.0194], ["H", "1a", 0.2875, 0.0112, 0.2867], ["H", "1a", 0.3604, 0.6625, 0.3562], ["H", "1a", 0.4206, 0.2537, 0.6655], ["H", "1a", 0.5083, 0.9874, 0.3546], ["H", "1a", 0.5185, 0.8804, 0.9749], ["H", "1a", 0.5001, 0.4521, 0.5671], ["H", "1a", 0.502, 0.2929, 0.3957], ["H", "1a", 0.5071, 0.0169, 0.5557], ["H", "1a", 0.5323, 0.4735, 0.7572], ["H", "1a", 0.5253, 0.291, 0.9936], ["H", "1a", 0.6077, 0.5044, 0.9123], ["H", "1a", 0.6025, 0.4844, 0.1122], ["H", "1a", 0.6466, 0.1009, 0.8477], ["H", "1a", 0.7275, 0.9062, 0.7163], ["H", "1a", 0.7352, 0.1122, 0.187], ["H", "1a", 0.7207, 0.7101, 0.2716], ["H", "1a", 0.827, 0.4315, 0.6868], ["H", "1a", 0.8129, 0.7104, 0.52], ["H", "1a", 0.841, 0.8137, 0.1052], ["H", "1a", 0.9029, 0.468, 0.0488], ["H", "1a", 0.8654, 0.1886, 0.3097], ["H", "1a", 0.8856, 0.37, 0.45], ["H", "1a", 0.8934, 0.499, 0.2421], ["H", "1a", 0.9464, 0.7375, 0.8854], ["H", "1a", 1.0041, 0.8464, 0.4381], ["O", "1a", 0.3325, 0.5385, 0.3505], ["O", "1a", 0.4326, 0.8698, 0.9159], ["O", "1a", 0.4381, 0.9067, 0.3234], ["O", "1a", 0.6248, 0.1508, 0.4018], ["O", "1a", 0.7905, 0.9234, 0.0381], ["O", "1a", 0.8876, 0.6377, 0.2429], ["O", "1a", 0.979, 0.2161, 0.2455]], "relaxed_in": "r²SCAN+rVV10", "before_relaxation": {"source": "a measured one from the Crystallography Open Database", "space_group": "P1", "cell": {"a": 5.842, "b": 7.337, "c": 12.792, "alpha": 74.56, "beta": 83.09, "gamma": 68.93}, "sites": [["C", "1a", 0, 0, 0], ["C", "1a", 0.0002, 0.998, 0.7696], ["C", "1a", 0.0456, 0.7956, 0.6207], ["C", "1a", 0.0841, 0.3055, 0.8726], ["C", "1a", 0.088, 0.0328, 0.0998], ["C", "1a", 0.1033, 0.8045, 0.8567], ["C", "1a", 0.1984, 0.8356, 0.9538], ["C", "1a", 0.5794, 0.3015, 0.6369], ["C", "1a", 0.6794, 0.3489, 0.7286], ["C", "1a", 0.6807, 0.3428, 0.9712], ["C", "1a", 0.6878, 0.0439, 0.5183], ["C", "1a", 0.7609, 0.374, 0.0734], ["C", "1a", 0.7793, 0.1441, 0.5879], ["C", "1a", 0.7979, 0.16, 0.8177], ["C", "1a", 0.8804, 0.1761, 0.1532], ["C", "1a", 0.8886, 0.9572, 0.6802], ["C", "1a", 0.8924, 0.2026, 0.9146], ["C", "1a", 0.8944, 0.8415, 0.5199], ["C", "1a", 0.9702, 0.2313, 0.5232], ["H", "1a", 0.0057, 0.4379, 0.8285], ["H", "1a", 0.0585, 0.26, 0.5718], ["H", "1a", 0.0664, 0.6615, 0.6655], ["H", "1a", 0.0828, 0.1354, 0.4862], ["H", "1a", 0.1332, 0.0493, 0.7383], ["H", "1a", 0.1522, 0.9045, 0.1517], ["H", "1a", 0.1581, 0.3156, 0.933], ["H", "1a", 0.2058, 0.8075, 0.6], ["H", "1a", 0.2083, 0.2276, 0.8301], ["H", "1a", 0.2187, 0.5675, 0.3141], ["H", "1a", 0.2198, 0.0873, 0.0779], ["H", "1a", 0.2361, 0.7093, 0.8249], ["H", "1a", 0.2389, 0.7094, 0.0101], ["H", "1a", 0.3347, 0.0075, 0.2931], ["H", "1a", 0.3667, 0.6435, 0.3501], ["H", "1a", 0.4454, 0.2522, 0.6653], ["H", "1a", 0.4787, 0.9855, 0.3541], ["H", "1a", 0.4884, 0.8757, 0.971], ["H", "1a", 0.5157, 0.4239, 0.5808], ["H", "1a", 0.5295, 0.2659, 0.4073], ["H", "1a", 0.5413, 0.017, 0.5542], ["H", "1a", 0.5461, 0.4434, 0.7607], ["H", "1a", 0.5505, 0.2862, 0.9912], ["H", "1a", 0.6151, 0.4724, 0.9206], ["H", "1a", 0.6188, 0.4555, 0.1083], ["H", "1a", 0.6689, 0.1031, 0.8477], ["H", "1a", 0.7507, 0.9148, 0.7145], ["H", "1a", 0.7561, 0.1131, 0.1815], ["H", "1a", 0.7607, 0.6825, 0.2711], ["H", "1a", 0.8001, 0.4126, 0.6984], ["H", "1a", 0.8267, 0.7364, 0.5251], ["H", "1a", 0.8393, 0.8313, 0.0907], ["H", "1a", 0.8758, 0.4463, 0.0527], ["H", "1a", 0.8815, 0.2019, 0.296], ["H", "1a", 0.889, 0.353, 0.4711], ["H", "1a", 0.8997, 0.5175, 0.2471], ["H", "1a", 0.9758, 0.7459, 0.8816], ["H", "1a", 0.9964, 0.8509, 0.4544], ["O", "1a", 0.3309, 0.5445, 0.352], ["O", "1a", 0.4192, 0.8776, 0.9184], ["O", "1a", 0.4439, 0.9116, 0.3244], ["O", "1a", 0.6309, 0.154, 0.408], ["O", "1a", 0.7997, 0.9235, 0.0362], ["O", "1a", 0.8938, 0.6302, 0.2422], ["O", "1a", 0.9752, 0.2098, 0.2432]]}}, "values": {"formation_energy_eV_per_atom": -0.387, "energy_above_hull_meV_per_atom": 84, "cohesive_energy_eV_per_atom": 4.37, "band_gap_eV": 5.1, "gap_is_direct": true, "least_direct_gap_eV": 5.1, "density_g_per_cm3": 1.38, "volume_Å3_per_atom": 7.14, "magnetic_order": "none", "covalent_groups_of_non_metals_per_formula_unit": {"C19H32O4": 1, "H2O": 3}, "dimensions_of_bonding": 0, "is_polar": true, "nearest_neighbours_Å": {"H–O": 0.97, "C–H": 1.08, "C–O": 1.42, "C–C": 1.51}, "neighbours": {"C1": "1 O at 1.45 Å and 3 C (1 at 1.53, 1 at 1.54 and 1 at 1.56 Å)", "C2, C14 and C16": "1 H at 1.09 to 1.10 Å and 3 C at 1.52 to 1.56 Å", "C3, C5, C6, C8, C9, C10, C12 and C18": "2 H at 1.09 to 1.10 Å (106 to 108° apart) and 2 C at 1.51 to 1.55 Å (C–C–C 103 to 113°)", "C4 and C19": "3 H at 1.08 to 1.09 Å and 1 C at 1.53 Å", "C7, C11 and C15": "1 H at 1.09 to 1.10 Å, 1 O at 1.42 to 1.45 Å and 2 C at 1.51 to 1.54 Å", "C13 and C17": "4 C at 1.52 to 1.56 Å", "H1, H2, H3, H4, H5, H6, H7, H8, H9, H11, H12, H13, H16, H19, H21, H22, H23, H24, H25, H26, H27, H28, H30, H31, H33, H35, H37 and H38": "1 C at 1.08 to 1.10 Å", "H10, H14, H15, H17, H18, H29, H32 and H36": "1 O at 0.97 to 0.98 Å, facing 1 O at 1.78 to 1.97 Å (O–H···O 155 to 175°)", "H20 and H34": "1 O at 0.99 Å, facing 1 O at 1.65 to 1.72 Å (O–H···O 164 to 168°)", "O1, O3 and O6": "2 H at 0.97 to 0.98 Å (103 to 109° apart)", "O2, O4, O5 and O7": "1 H at 0.97 to 0.99 Å and 1 C at 1.42 to 1.45 Å"}, "lowest_mixture_of_other_formulas": [{"formula": "CH4", "space_group": "I-43m", "share_of_atoms": 0.469, "formation_energy_eV_per_atom": -0.258, "structure_is_from": "the Materials Project"}, {"formula": "H2O", "space_group": "R-3", "share_of_atoms": 0.328, "formation_energy_eV_per_atom": -1.067, "structure_is_from": "the Materials Project"}, {"formula": "C", "share_of_atoms": 0.203}], "energy_above_that_mixture_meV_per_atom": 84}, "measured": ["Measured at an unlisted temperature: a = 5.842 Å, b = 7.337 Å, c = 12.792 Å, α = 74.56°, β = 83.09° and γ = 68.93° (Andrade et al., Acta Crystallographica E, 2011; COD 2230583). The relaxed volume is 7.4% smaller. In the measured cell, the relaxed fractional coordinates put every atom but H within 0.10 Å of its measured place, and every H within 0.29 Å. A measured place of H is often rough, above all where it was found with X-rays, which hardly see H and put it too near the atom that it is bonded to."], "notes_on_the_results": {"notes": ["DFT reaches this structure both by itself and after a learned potential has taken the relaxation's first steps. No distortion of lower symmetry was looked for, except any that an order of spins or orbitals brings, so the crystal may be unstable against one.", "Its volume ends 7% smaller than in the measured structure from which it began. The calculation leaves out thermal and zero-point expansion.", "The strongest bonds, judged by their lengths, form separate C₁₉H₃₂O₄ and H₂O groups, and the shortest contact between those is H–O at 1.65 Å. Between atoms other than H it is O–O at 2.62 Å.", "No moments survive from a start with parallel spins.", "The band gap is direct, at the zone-boundary point k = (0, 0, 0.5). The valence bands are as high at Γ, to within 0.01 eV. Here k is in the reciprocal axes of the conventional cell."]}, "run_times": {"relaxation_and_ground_state": ["The learned potential PET-MAD, first guess at the structure, which DFT may not use (64 atoms): 64 s on 4 vCPUs (AMD EPYC).", "r²SCAN+rVV10 single point, 2 runs (64 atoms, 24 k-points, spin-polarised): 19 to 21 s each on 16 vCPUs (AMD EPYC).", "r²SCAN+rVV10 relaxation, 4 runs (64 atoms): from 12 s (18 k-points, 4 steps) to 31 s (100 k-points, 2 steps) on 16 vCPUs (AMD EPYC), summing to 95 s.", "r²SCAN+rVV10 single point with band energies, 2 runs (64 atoms, 24 k-points): 11 s (bands at 17 k-points) and 36 s (bands at 107 k-points) on 16 vCPUs (AMD EPYC).", "Together these used 53 vCPU-minutes."]}}